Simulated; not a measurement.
{"formula": "BaGa2Si2O8", "space_group": "C2/c", "property": "point defect", "of": {"defect": "Al on Si's site", "site": ["Si", "8f", 0.1444, 0.0706, 0.9046]}, "method": {"name": "HSE06 supercell at one k-point, with the atoms held where r²SCAN left them after a search in PBEsol, and corrected for its size", "program": "VASP 6.6.1, with our DFT code for the band gap and the permittivities, and pydefect 0.10.1 for the correction", "known_error": "Only two deep acceptors' levels were checked, which were 0.06 and 0.13 eV deeper than measured."}, "notes": ["Only the nearest neighbours are listed, so longer bonds may be left out.", "The remaining notes are on the crystal's structure and ground state.", "A real form can lie above another if it is made at high pressure or temperature. DFT can also misrank two forms, as r²SCAN puts rutile above anatase, and hcp Co above bcc.", "The gap in r²SCAN is typically 20 to 30% too narrow, by our tests."], "caution": "Some of these results are doubtful; see the notes after them.", "values": {"host_band_gap_eV": 6.0, "stable_charges": null, "transition_levels": [{"charges": "+2/0", "above_valence_band_eV": null, "below_conduction_band_eV": null}, {"charges": "0/-1", "above_valence_band_eV": 1.15, "below_conduction_band_eV": 4.85}]}, "structure": {"cell": {"a": 13.497, "b": 13.243, "c": 8.75, "beta": 100.86}, "sites": [["Ba", "8f", 0.1861, 0.2499, 0.2157], ["Ga", "8f", 0.0762, 0.1239, 0.534], ["Ga", "8f", 0.1301, 0.434, 0.886], ["Si", "8f", 0.0766, 0.3621, 0.5204], ["Si", "8f", 0.1444, 0.0706, 0.9046], ["O", "8f", 0.0447, 0.3676, 0.9917], ["O", "8f", 0.0604, 0.1172, 0.9967], ["O", "8f", 0.1072, 0.2496, 0.4689], ["O", "8f", 0.1159, 0.4308, 0.3894], ["O", "8f", 0.1353, 0.051, 0.3984], ["O", "8f", 0.1376, 0.3838, 0.6951], ["O", "8f", 0.1425, 0.1187, 0.7341], ["O", "8f", 0.2499, 0.1159, 0.0043]], "relaxed_in": "r²SCAN", "starting_structure": "a measured one from the Crystallography Open Database"}, "ground_state": {"method": "r²SCAN", "program": "our DFT code", "energy_above_hull_meV_per_atom": 10, "magnetic_order": "none"}, "notes_on_the_results": {"notes": ["Charges from +3 to −1 were calculated, in a supercell of 104 atoms whose images lie 12.0 Å apart. There, at one mean-value k-point, away from Γ, VASP relaxed 21 defect structures with PBEsol, and then, with r²SCAN, the best at each charge that the defect held. A relaxation stops, often at its first step in the second functional, once it is predicted to gain under 4 meV more in the first or 8 meV in the second, and that gain is counted. One that runs out of steps may have up to 50 meV left. The size correction (after Kumagai and Oba) uses a static permittivity of 6.3 to 9.7 by axis. Of two sites it is on the one that is lowest at a charge of −1, by 0.12 eV in PBEsol. Its other charges were started only there, and on another site its levels may differ.", "VASP then ran HSE06 on four of the defect's structures and on the perfect cell, with the atoms held. Those are the states that were stable in r²SCAN or might become so, and the hybrid hasn't tested any other charge. The valence-band top is the perfect cell's highest level, moved by r²SCAN's step from its k-point to the true top, and the gap of 6.0 eV is HSE06's by our DFT code.", "At a charge of +1 it was run only without spin, between two states that have spin. So a lower state there may have been missed, and the level that skips it isn't settled.", "As the Fermi level rises through the gap, the defect's charge seems to go from +2 to 0, then −1. (+2/0) isn't settled, and came out 0.88 eV above the valence-band top and 5.12 eV below the conduction-band bottom. It takes more than one electron at once, but there the charge +1 lies 0.01 eV higher, so near that a negative U isn't shown. (0/−1) lies 1.15 eV above the valence-band top and 4.85 eV below the conduction-band bottom.", "Counting from the valence-band top, the study from r²SCAN's energies, in the same gap, has (+2/0) at 0.78 eV; (0/−1) at 1.30 eV.", "At a charge of −1, it has 4 O at 1.75 Å, where Si had 4 O at 1.63 Å. At a charge of 0, with one unpaired electron and 69% of the atoms' spin on one O, it has 4 O at 1.69 to 1.79 Å, where Si had 4 O at 1.63 Å, and one O atom has moved 0.9 Å off its site. At a charge of +2, with one unpaired electron and 97% of the atoms' spin on two O, it has 4 O at 1.73 to 1.89 Å, where Si had 4 O at 1.63 Å (of which 1 O is now 2.14 Å away), and lies 0.8 Å off the site, and 2 O atoms have moved 1.3 to 1.7 Å off their sites, and two O have formed a bond of 1.36 Å.", "At a charge of +2, HSE06 leaves a force of 1.4 eV/Å, net of any in the perfect cell, on an atom, so that state might gain up to some tenths of an eV by relaxing.", "HSE06 often makes so wide a gap too narrow, by a few tenths of an eV or, in the widest, by over 2 eV, so levels may lie further from one edge or both than is given, and one just inside the true gap may be missed.", "The remaining notes are on the crystal's structure and ground state.", "The crystal lies 10 meV per atom above another structure of this formula, one built by analogy with a form of BaAl₂Si₂O₈, in space group P2_1/c."]}, "run_times": {"this_property": ["Our DFT code, r²SCAN single point (52 atoms, 18 k-points): 15 s on 16 vCPUs (AMD EPYC).", "Our DFT code, HSE06 single point (52 atoms, 8 k-points): 4.4 min on 32 vCPUs (AMD EPYC).", "Our DFT code, r²SCAN single point with band energies (52 atoms, 30 k-points, bands at 4 k-points): 23 s on 16 vCPUs (AMD EPYC).", "Our DFT code, r²SCAN DFPT Γ-point phonons, permittivity and Born charges with their ground state (52 atoms, 18 k-points, further k-points of its own for the field's response): 5.2 min on 16 vCPUs (Intel Xeon).", "pydefect, finite-size charge corrections, 25 runs: 2 to 5 s each on 4 vCPUs, summing to 66 s.", "Its runs, timed or not, include those on the perfect crystal, and the semilocal search for the defect's structures."]}}